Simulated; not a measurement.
{"formula": "BaSr3Ni", "space_group": "I4mm", "property": "Bader charges", "method": {"name": "r²SCAN+rVV10, with Bader's analysis of the density", "program": "our DFT code", "known_error": "In our tests on over 100 crystals, our DFT code's and VASP's mean charges of an element differed by 0.01 e in the median, and by about 0.3 e at most, in perchlorates, where our DFT code's match a calculation with all the electrons."}, "notes": ["Sites are numbered by element in the order of the structure's list, and are given only where an element's atoms differ by 0.05 e or more.", "A Bader charge is not an oxidation state: in a salt it's usually smaller, and in an alloy it also counts how the atoms share the space.", "Our own script averages the atoms' charges, and gives any maximum of the density on a bond between two like atoms of a non-metal or metalloid to those atoms.", "Electrons between the atoms, as in an electride, count as an atom's unless the density has a maximum there."], "values": {"mean_charges_e": {"Ba": 0.65, "Sr": 0.58, "Ni": -2.39}, "charges_of_unlike_sites_e": {"Sr1": 0.15, "Sr2": 0.79}, "mean_basin_volumes_Å3": {"Ba": 45.1, "Sr": 42.0, "Ni": 53.9}}, "structure": {"cell": {"a": 6.018, "c": 12.435}, "sites": [["Ba", "2a", 0, 0, 0], ["Sr", "2a", 0, 0, 0.4714], ["Sr", "4b", 0, 0.5, 0.2358], ["Ni", "2a", 0, 0, 0.2356]], "relaxed_in": "r²SCAN+rVV10", "starting_structure": "a calculated one from the Open Quantum Materials Database"}, "ground_state": {"method": "r²SCAN+rVV10", "program": "our DFT code", "energy_above_hull_meV_per_atom": 55, "magnetic_order": "none"}, "run_times": {"this_property": ["Our DFT code, r²SCAN+rVV10 single point with Bader charges (5 atoms, 392 k-points): 21 s on 4 vCPUs (AMD EPYC)."]}}